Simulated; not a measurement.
{"formula": "ErZn3", "space_group": "Pnma", "property": "electric field gradients and quadrupole couplings", "method": {"name": "r²SCAN", "program": "our DFT code", "known_error": "In our tests on 74 crystals, 83 quadrupole couplings of various elements lay typically 10% from the measured ones, and within 25% four times in five, though small ones can be far off."}, "notes": ["The gradients are for atoms at rest. Vzz is the tensor's principal value of largest size. A coupling is the size of eQVzz/h, for the isotope's tabulated quadrupole moment Q (Stone, IAEA, INDC(NDS)-0833, 2021). A site's number counts its element's sites in the structure's order.", "In our tests on five metals of lanthanides with 4f in the core, each relaxed in both codes, our DFT code's and VASP's gradients at atoms other than the lanthanide and Pt differed by up to a quarter, and small ones and their asymmetries by more.", "Any hyperfine field from the 4f moments of Er is left out.", "The remaining notes are on the crystal's structure and ground state.", "Er is calculated as trivalent, with its 4f electrons held in the core, so their moment and levels are left out. Its PAW file is pslibrary's, regenerated with an added f projector that was set by agreement with VASP."], "caution": "Some of these results are doubtful; see the notes after them.", "structure": {"cell": {"a": 6.614, "b": 4.288, "c": 9.893}, "sites": [["Er", "4c", 0.2194, 0.25, 0.1624], ["Zn", "4c", 0.0828, 0.25, 0.853], ["Zn", "4c", 0.2806, 0.25, 0.4569], ["Zn", "4c", 0.4621, 0.25, 0.8958]], "relaxed_in": "r²SCAN", "starting_structure": "a calculated one from the Materials Project"}, "values": {"sites": {"Er": {"Vzz_1e21_V_per_m2": null}, "Zn1": {"Vzz_1e21_V_per_m2": 3.24, "asymmetry": 0.56, "Vzz_axis": "towards a neighbouring Zn", "isotope": "67Zn", "quadrupole_coupling_size_MHz": 9.57, "highest_NQR_line_MHz": 2.72}, "Zn2": {"Vzz_1e21_V_per_m2": 3.63, "asymmetry": 0.58, "Vzz_axis": "at 83° to its shortest bond (to Zn)", "isotope": "67Zn", "quadrupole_coupling_size_MHz": 10.7, "highest_NQR_line_MHz": 3.04}, "Zn3": {"Vzz_1e21_V_per_m2": -2.8, "asymmetry": 0.87, "Vzz_axis": "at 21° to its shortest bond (to Zn)", "isotope": "67Zn", "quadrupole_coupling_size_MHz": 8.25, "highest_NQR_line_MHz": 2.23}}}, "ground_state": {"method": "r²SCAN", "program": "our DFT code", "energy_above_hull_meV_per_atom": 0, "magnetic_order_without_4f_moments": "none"}, "notes_on_the_results": {"notes": ["In 10²¹ V/m², Vzz comes out as +5.73 (asymmetry 0.11) at Er. That isn't given as a value, since the 4f electrons are frozen as a round shell, which leaves out their own gradient.", "Where the asymmetry is near 1, Vzz's sign and axis say little.", "The remaining notes are on the crystal's structure and ground state.", "Learned potentials relaxed some other structures of this formula and put them higher, and DFT didn't calculate them, so one may still be lower."]}, "run_times": {"this_property": ["Our DFT code, r²SCAN single point with electric field gradients, 2 runs (16 atoms): 14 s (324 k-points) and 29 s (700 k-points) on 16 vCPUs (AMD EPYC)."]}}